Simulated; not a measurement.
{"formula": "Li2BaIn2Sn2", "space_group": "R-3m", "property": "relaxed structure and formation energy", "method": {"name": "r²SCAN", "program": "dft", "known_error": "On alloys and other crystals with few anions or none in our tests, it missed measured formation enthalpies by 0.05 eV per atom and volumes by 1.5% on average. Its competing phases and elements may have used any of our builds. Put on one zero, their energies agreed within 0.13 meV per atom in nine of ten, but about one magnetic run in fifty ended in another state."}, "notes": ["A learned potential took the relaxation's first steps, and DFT finished it. No distortion of lower symmetry was looked for, except any that an order of spins or orbitals brings, so the crystal may be unstable against one.", "The values with spin–orbit coupling rest on a further run, with no atom moved. All the others leave it out.", "The hull is built from a list of measured and predicted phases of these elements, in the same method. Most of those were relaxed by a learned potential and then loosely by DFT, which in a few left the potential's cell as it was.", "The states at the Fermi level are averaged over about 0.1 eV.", "Our list of phases has no other structure of this formula, so none was compared.", "r²SCAN puts grey tin, the reference for Sn, about 0.1 eV per atom too far below white tin, the metal (against the real difference in Mehl et al., arXiv:2010.07168). So a metal's formation energy can be about 0.1 eV too high for each Sn atom, as our fit to measured intermetallics also finds, with a wide scatter. That changes its energy above the hull only where elemental Sn is a competing phase."], "values": {"formation_energy_eV_per_atom": -0.537, "energy_above_hull_meV_per_atom": 0, "cohesive_energy_eV_per_atom": 2.9, "band_gap_eV": 0.0, "states_at_fermi_level_per_eV_per_atom": 0.11, "unenhanced_sommerfeld_coefficient_mJ_per_K2_per_mol_of_atoms": 0.25, "density_g_per_cm3": 5.47, "volume_Å3_per_atom": 26.81, "magnetic_order": "none", "formation_energy_with_spin_orbit_eV_per_atom": -0.54, "band_gap_with_spin_orbit_eV": 0.0, "states_at_fermi_level_with_spin_orbit_per_eV_per_atom": 0.11, "dimensions_of_bonding": 3, "is_polar": false, "nearest_neighbours_Å": {"Li–In": 2.92, "In–Sn": 2.95, "Ba–Sn": 3.55}, "neighbours": {"Li": "6 In (3 at 2.92 and 3 at 3.43 Å), 3 Li at 2.98 Å and 4 Sn (1 at 3.03 and 3 at 3.38 Å)", "Ba": "6 Sn at 3.55 Å [octahedron, angles 85 to 95°]", "In": "6 Li (3 at 2.92 and 3 at 3.43 Å), 1 In at 2.94 Å and 3 Sn at 2.95 Å", "Sn": "3 In at 2.95 Å, 4 Li (1 at 3.03 and 3 at 3.38 Å) and 3 Ba at 3.55 Å"}, "lowest_mixture_of_other_formulas": [{"formula": "LiBaInSn2", "space_group": "I-4m2", "share_of_atoms": 0.64, "formation_energy_eV_per_atom": -0.575, "structure_is_from": "Alexandria"}, {"formula": "Li5In6", "space_group": "P-1", "share_of_atoms": 0.262, "formation_energy_eV_per_atom": -0.364, "structure_is_from": "our own calculations"}, {"formula": "Li13Sn5", "space_group": "P-3m1", "share_of_atoms": 0.054, "formation_energy_eV_per_atom": -0.439, "structure_is_from": "the Materials Project"}, {"formula": "BaInSn", "space_group": "P6_3/mmc", "share_of_atoms": 0.045, "formation_energy_eV_per_atom": -0.702, "structure_is_from": "OQMD"}], "energy_above_that_mixture_meV_per_atom": -19}, "structure": {"cell": {"a": 4.801, "c": 28.21}, "sites": [["Li", "6c", 0, 0, 0.1474], ["Ba", "3a", 0, 0, 0], ["In", "6c", 0, 0, 0.4478], ["Sn", "6c", 0, 0, 0.2548]], "relaxed_in": "r²SCAN", "before_relaxation": {"source": "a calculated one from the Alexandria database", "space_group": "R-3m", "cell": {"a": 4.846, "c": 28.122}, "sites": [["Li", "6c", 0, 0, 0.1472], ["Ba", "3a", 0, 0, 0], ["In", "6c", 0, 0, 0.4473], ["Sn", "6c", 0, 0, 0.2555]]}}, "notes_on_the_results": {"notes": ["The formation energy is relative to bcc Li, bcc Ba, tetragonal In and grey Sn.", "The relaxed crystal is itself among the listed phases, one from Alexandria.", "No moments survive from a start with parallel spins.", "It has no gap, as the valence and conduction bands overlap, by at least 0.33 eV.", "With spin–orbit coupling it has no gap, as the valence and conduction bands overlap by at least 0.31 eV. Without it there is none, as they overlap by at least 0.33 eV. The two overlaps come from different k-points, so a change in them needn't all be the coupling's."]}, "run_times": {"relaxation_and_ground_state": ["The learned potential PET-MAD, first guess at the structure, which DFT may not use (7 atoms): 15 s on 4 vCPUs (AMD EPYC).", "r²SCAN single point, 4 runs (7 atoms): from 6 s (242 k-points, light settings) to 15 s (242 k-points, spin-polarised, light settings) on 4 vCPUs (Intel Xeon), summing to 42 s.", "r²SCAN relaxation (7 atoms, 256 k-points, 6 steps): 23 s on 4 vCPUs (Intel Xeon).", "r²SCAN single point with band energies, 2 runs (7 atoms, 256 k-points): 7 s (bands at 150 k-points) and 10 s (bands at 439 k-points) on 16 vCPUs (Intel Xeon).", "r²SCAN single point with band energies, 2 runs (7 atoms, 256 k-points): 9 s (bands at 19 k-points) and 11 s (bands at 29 k-points) on 4 vCPUs (Intel Xeon).", "r²SCAN single point with density of states (7 atoms, 100 k-points, 800-point k-mesh for the density of states): 13 s on 4 vCPUs (Intel Xeon).", "r²SCAN+SOC single point with density of states (7 atoms, 100 k-points, 800-point k-mesh for the density of states): 32 s on 16 vCPUs (Intel Xeon).", "r²SCAN+SOC single point with band energies (7 atoms, 100 k-points, bands at 9 k-points): 12 s on 4 vCPUs (Intel Xeon).", "Together these used 21 vCPU-minutes."]}}